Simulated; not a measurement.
{"material": "amorphous Si₂Ta₂O₉ on Si", "family": "amorphous insulators on silicon, germanium and other cubic channels", "design": {"channel": "Si", "host": "Ta", "guest": "Si", "share": 0.5, "nitrogen": 0}, "what": "one cell of amorphous Si₂Ta₂O₉", "formula": "Ta16O72Si16", "method": "Quenched from the melt with the learned potential PET-MAD, which also gave the vibrations, and relaxed with its cell in r²SCAN (our DFT code). The gap with vibrations is from one snapshot, so its difference from the gap at rest is noisy. A gap is at Γ. It passes over one filled level for every 20 anions, and up to as many empty ones that are spread over fewer than ten atoms. The optical permittivity is from r²SCAN in VASP.", "check_against_measurements": {"summary": "This method failed its check, against internal photoemission from one group on 12 channels and photoemission from seven groups on silicon. Between channels, a change in the insulator's conduction edge over the channel's valence edge was 0.68 eV off (root mean square), where 0.5 was allowed and predicting no change gives 0.70. A change of insulator was 0.69 eV off for electrons, against 0.64, and 0.87 for holes, against 0.92. Without silica, both were about twice as far off as predicting no change. Against internal photoemission, the conduction edges of insulators other than silica lay 0.5 eV too low on silicon, on average, and 0.5 eV too high on germanium. Barriers for holes were 0.7 eV too high on average, and Al₂O₃'s and HfO₂'s on silicon 0.9 to 2.3 eV too high. Nine of the alloy channels weren't compared, SiGe among them. The channel's gap, which the barrier for electrons subtracts, is unchecked, as are the density, the permittivity and the bonds.", "properties": {}}, "caveats": ["By our own rule, a cell is partly crystallised if its cations' strongest Bragg peak is over half a perfect crystal's. Glassy ones have 0.15 to 0.4 of it, and some lie between.", "The hybrid's gaps of these glasses can miss those of real films by about 2 eV either way. Silica's is 9.9 eV against a measured 8.9 (Afanas'ev and Stesmans, 2000)."], "quench_ps": 13.8, "partly_crystallised": false, "density_g_cm3": 4.654, "optical_permittivity_zz": 2.95, "gap_ev": {"r2scan": 4.39, "hse06": 5.497, "dielectric_dependent_pbe0": 7.126, "dielectric_dependent_pbe0_with_vibrations": 6.764}, "cations": {"Si": {"anions_around": 4.0, "median_bond_angstrom": 1.624}, "Ta": {"anions_around": 5.5, "median_bond_angstrom": 1.935}}, "largest_force_left_ev_angstrom": 0.045, "structure_from_learned_potential": {"lattice_angstrom": [[11.727, 0.0, 0.0], [0.0, 11.727, 0.0], [0.0, 0.0, 11.727]], "sites_fractional": [["O", 0.1274, 0.7604, 0.0421], ["Si", 0.8528, 0.1553, 0.3335], ["Ta", 0.35, 0.4772, 0.7973], ["Si", 0.9531, 0.4456, 0.0102], ["O", 0.9745, 0.8276, 0.9005], ["O", 0.891, 0.394, 0.5431], ["O", 0.1639, 0.1061, 0.4597], ["Si", 0.8176, 0.0073, 0.135], ["Si", 0.131, 0.0878, 0.7399], ["O", 0.2226, 0.3611, 0.1192], ["O", 0.2455, 0.5401, 0.6895], ["O", 0.6367, 0.4257, 0.4932], ["Si", 0.8082, 0.0754, 0.8753], ["Ta", 0.2287, 0.2646, 0.9925], ["O", 0.5067, 0.7898, 0.9344], ["O", 0.6938, 0.8761, 0.3345], ["O", 0.8871, 0.7748, 0.3594], ["O", 0.4798, 0.9987, 0.9832], ["Ta", 0.1393, 0.6556, 0.6437], ["O", 0.0225, 0.3345, 0.9595], ["Ta", 0.5643, 0.9377, 0.8559], ["Si", 0.7857, 0.7982, 0.2662], ["O", 0.4577, 0.6285, 0.7708], ["O", 0.3622, 0.4761, 0.313], ["O", 0.2519, 0.7153, 0.5463], ["O", 0.8714, 0.9922, 0.7871], ["O", 0.9964, 0.6625, 0.2066], ["O", 0.8412, 0.0432, 0.007], ["O", 0.9914, 0.9442, 0.4931], ["Si", 0.7782, 0.5431, 0.835], ["O", 0.8355, 0.8709, 0.1592], ["O", 0.8581, 0.6263, 0.506], ["Ta", 0.5197, 0.6343, 0.947], ["O", 0.5606, 0.6114, 0.1035], ["O", 0.8453, 0.4662, 0.9287], ["O", 0.261, 0.1162, 0.7008], ["O", 0.2018, 0.5901, 0.1579], ["Si", 0.3636, 0.031, 0.6564], ["O", 0.3043, 0.9063, 0.6362], ["O", 0.3331, 0.1845, 0.3399], ["O", 0.2992, 0.8956, 0.4082], ["O", 0.0383, 0.1054, 0.6389], ["Ta", 0.8488, 0.8264, 0.7967], ["O", 0.4475, 0.57, 0.5441], ["O", 0.4599, 0.7891, 0.5232], ["O", 0.8412, 0.66, 0.8072], ["Si", 0.0354, 0.0758, 0.5037], ["O", 0.7662, 0.4695, 0.7179], ["O", 0.3926, 0.5375, 0.9507], ["Si", 0.3276, 0.8273, 0.5244], ["O", 0.5682, 0.8289, 0.7243], ["O", 0.9183, 0.4084, 0.1375], ["Ta", 0.481, 0.4649, 0.4423], ["O", 0.2527, 0.3608, 0.8654], ["O", 0.8056, 0.8343, 0.6312], ["O", 0.343, 0.0027, 0.1993], ["O", 0.7045, 0.457, 0.1886], ["O", 0.739, 0.0934, 0.384], ["O", 0.4612, 0.0188, 0.7527], ["Si", 0.0882, 0.647, 0.103], ["O", 0.1242, 0.9641, 0.7952], ["O", 0.1824, 0.1156, 0.037], ["O", 0.0961, 0.1818, 0.8373], ["O", 0.6531, 0.5694, 0.8869], ["O", 0.1063, 0.5263, 0.3511], ["Ta", 0.2221, 0.4602, 0.2505], ["Ta", 0.9246, 0.8012, 0.5323], ["Ta", 0.9743, 0.6137, 0.3608], ["Ta", 0.2357, 0.2603, 0.4566], ["O", 0.0406, 0.5289, 0.6234], ["O", 0.1785, 0.7219, 0.7947], ["Si", 0.0126, 0.3941, 0.6116], ["O", 0.7181, 0.8527, 0.8801], ["O", 0.6634, 0.6315, 0.604], ["Si", 0.6601, 0.0078, 0.3094], ["O", 0.8622, 0.203, 0.8576], ["Si", 0.8237, 0.4071, 0.2376], ["O", 0.4528, 0.393, 0.7327], ["O", 0.3984, 0.0727, 0.5285], ["O", 0.8643, 0.4946, 0.3362], ["Si", 0.9837, 0.2642, 0.8435], ["O", 0.1211, 0.3249, 0.559], ["O", 0.0348, 0.5555, 0.0128], ["Ta", 0.528, 0.7002, 0.6431], ["O", 0.3711, 0.3465, 0.4904], ["O", 0.817, 0.2815, 0.2915], ["O", 0.5617, 0.5568, 0.3274], ["O", 0.1668, 0.3262, 0.3348], ["O", 0.8965, 0.0809, 0.2239], ["O", 0.671, 0.0648, 0.8578], ["Ta", 0.3739, 0.0353, 0.3635], ["O", 0.5291, 0.0246, 0.3389], ["O", 0.372, 0.2006, 0.0054], ["O", 0.948, 0.1568, 0.4328], ["Ta", 0.7649, 0.5008, 0.5607], ["Ta", 0.1356, 0.8359, 0.8954], ["Si", 0.6357, 0.5766, 0.214], ["O", 0.9839, 0.3484, 0.7378], ["O", 0.2649, 0.9149, 0.9651], ["O", 0.6859, 0.0334, 0.1751], ["O", 0.0073, 0.7685, 0.67], ["O", 0.0541, 0.7006, 0.4777], ["O", 0.7299, 0.6785, 0.2299], ["Ta", 0.3336, 0.0355, 0.0445]]}, "structure_after_r2scan": {"lattice_angstrom": [[11.605, -0.136, 0.054], [-0.136, 11.847, -0.002], [0.054, -0.002, 11.67]], "sites_fractional": [["O", 0.1314, 0.7573, 0.0391], ["Si", 0.8519, 0.1583, 0.3345], ["Ta", 0.3491, 0.4792, 0.7957], ["Si", 0.9506, 0.4446, 0.01], ["O", 0.9712, 0.8245, 0.9036], ["O", 0.8882, 0.3931, 0.5432], ["O", 0.1649, 0.1077, 0.4598], ["Si", 0.825, 0.0086, 0.1357], ["Si", 0.1299, 0.0873, 0.7412], ["O", 0.2218, 0.3595, 0.1138], ["O", 0.2439, 0.5405, 0.6892], ["O", 0.6344, 0.4274, 0.4922], ["Si", 0.8116, 0.0703, 0.8757], ["Ta", 0.222, 0.2627, 0.9876], ["O", 0.5002, 0.79, 0.9378], ["O", 0.6967, 0.8736, 0.3334], ["O", 0.8911, 0.7736, 0.3598], ["O", 0.4766, 0.999, 0.9879], ["Ta", 0.1408, 0.6555, 0.6429], ["O", 0.018, 0.3333, 0.9599], ["Ta", 0.5607, 0.9353, 0.8609], ["Si", 0.7917, 0.7993, 0.2656], ["O", 0.4557, 0.6316, 0.7706], ["O", 0.3648, 0.4752, 0.3079], ["O", 0.2571, 0.7139, 0.5458], ["O", 0.8716, 0.987, 0.786], ["O", 0.9999, 0.6608, 0.2054], ["O", 0.8509, 0.0419, 0.0063], ["O", 0.9913, 0.9461, 0.4943], ["Si", 0.7752, 0.541, 0.8361], ["O", 0.8469, 0.8752, 0.1619], ["O", 0.8602, 0.627, 0.5082], ["Ta", 0.5174, 0.6355, 0.9489], ["O", 0.5615, 0.6135, 0.1045], ["O", 0.8415, 0.4654, 0.9301], ["O", 0.2629, 0.1131, 0.7029], ["O", 0.2056, 0.5873, 0.1533], ["Si", 0.3653, 0.0287, 0.6588], ["O", 0.3047, 0.9043, 0.6386], ["O", 0.3405, 0.1871, 0.3453], ["O", 0.2972, 0.8968, 0.4107], ["O", 0.0379, 0.1081, 0.6405], ["Ta", 0.8451, 0.8229, 0.7991], ["O", 0.4459, 0.5745, 0.5428], ["O", 0.4648, 0.7942, 0.5224], ["O", 0.8406, 0.6577, 0.8075], ["Si", 0.0339, 0.0776, 0.5047], ["O", 0.7637, 0.4677, 0.7187], ["O", 0.3902, 0.5367, 0.9517], ["Si", 0.3309, 0.8287, 0.5249], ["O", 0.569, 0.8294, 0.7264], ["O", 0.9163, 0.4097, 0.1392], ["Ta", 0.4809, 0.4697, 0.4417], ["O", 0.2488, 0.3626, 0.8628], ["O", 0.8056, 0.8295, 0.6321], ["O", 0.3341, 0.0089, 0.2016], ["O", 0.7019, 0.4585, 0.1915], ["O", 0.7371, 0.0913, 0.3824], ["O", 0.4615, 0.0166, 0.7567], ["Si", 0.0919, 0.6437, 0.1004], ["O", 0.1183, 0.9644, 0.7948], ["O", 0.1751, 0.1162, 0.0406], ["O", 0.0977, 0.1836, 0.8385], ["O", 0.6491, 0.568, 0.8874], ["O", 0.1063, 0.5231, 0.3474], ["Ta", 0.2236, 0.4581, 0.2457], ["Ta", 0.9271, 0.8004, 0.5331], ["Ta", 0.9776, 0.6136, 0.3606], ["Ta", 0.2349, 0.2634, 0.4539], ["O", 0.0387, 0.5295, 0.6215], ["O", 0.1802, 0.723, 0.7933], ["Si", 0.0109, 0.3952, 0.6102], ["O", 0.7161, 0.8479, 0.886], ["O", 0.6638, 0.6305, 0.6069], ["Si", 0.6608, 0.0027, 0.3072], ["O", 0.8624, 0.1982, 0.8528], ["Si", 0.8206, 0.4083, 0.2409], ["O", 0.4528, 0.3979, 0.7306], ["O", 0.4038, 0.0696, 0.531], ["O", 0.8611, 0.496, 0.34], ["Si", 0.9837, 0.2639, 0.8421], ["O", 0.1185, 0.3274, 0.5556], ["O", 0.0357, 0.5534, 0.0098], ["Ta", 0.5292, 0.7024, 0.6418], ["O", 0.3696, 0.3514, 0.4916], ["O", 0.8141, 0.2832, 0.295], ["O", 0.564, 0.5652, 0.3294], ["O", 0.1668, 0.3234, 0.3298], ["O", 0.8999, 0.0889, 0.2233], ["O", 0.6728, 0.0586, 0.8634], ["Ta", 0.3729, 0.0369, 0.3658], ["O", 0.5276, 0.0166, 0.3345], ["O", 0.3664, 0.1992, 0.9953], ["O", 0.9468, 0.1576, 0.435], ["Ta", 0.7646, 0.5011, 0.5611], ["Ta", 0.1335, 0.8354, 0.8936], ["Si", 0.6383, 0.5797, 0.2136], ["O", 0.9862, 0.3492, 0.7381], ["O", 0.2607, 0.9203, 0.9625], ["O", 0.6901, 0.0278, 0.1725], ["O", 0.0101, 0.7677, 0.6691], ["O", 0.0588, 0.7014, 0.4754], ["O", 0.737, 0.68, 0.2249], ["Ta", 0.3281, 0.0395, 0.0458]]}, "run_times": ["r²SCAN and HSE06 on the channel's crystal in our DFT code (8 atoms): 26 s on 16 vCPUs (Intel Xeon).", "melt, quench and vibrations of the glass with PET-MAD, 6 runs (104 atoms): 1,718 to 2,191 s each on 4 vCPUs (AMD EPYC).", "r²SCAN relaxation of the glass in our DFT code, 6 runs (104 atoms): 182 to 539 s each on 16 vCPUs (AMD EPYC, Intel Xeon).", "levels of the glass in our DFT code, once with HSE06 and twice with dielectric-dependent PBE0, 6 runs (104 atoms): 229 to 577 s each on 16 vCPUs (AMD EPYC, Intel Xeon).", "melt and quench of the insulator on the channel with PET-MAD, 10 runs (221 atoms): 618 to 1,160 s each on 16 vCPUs (AMD EPYC, Intel Xeon).", "r²SCAN relaxation of the stack in our DFT code, 10 runs (221 atoms): 90 to 298 s each on 16 vCPUs (AMD EPYC, Intel Xeon)."]}